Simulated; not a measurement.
{"formula": "BaZnCl4", "space_group": "Pbcn", "property": "electric field gradients and quadrupole couplings", "method": {"name": "r²SCAN+rVV10", "program": "dft", "known_error": "In our tests on 74 crystals, 83 quadrupole couplings of various elements lay typically 10% from the measured ones, and within 25% four times in five, though small ones can be far off."}, "notes": ["The gradients are for atoms at rest. Vzz is the tensor's principal value of largest size. A coupling is the size of eQVzz/h, for the isotope's tabulated quadrupole moment Q (Stone, IAEA, INDC(NDS)-0833, 2021). A site's number counts its element's sites in the structure's order.", "The remaining notes are on the crystal's structure and ground state.", "The gap of a halide in r²SCAN+rVV10 is typically 25 to 35% too narrow, by our tests."], "structure": {"cell": {"a": 6.487, "b": 15.28, "c": 6.755}, "sites": [["Ba", "4c", 0, 0.1291, 0.25], ["Zn", "4c", 0, 0.3897, 0.25], ["Cl", "8d", 0.1425, 0.299, 0.0189], ["Cl", "8d", 0.2458, 0.037, 0.9071]], "relaxed_in": "r²SCAN+rVV10", "starting_structure": "a measured one from the Crystallography Open Database"}, "values": {"sites": {"Ba": {"Vzz_1e21_V_per_m2": -3.32, "asymmetry": 0.75, "isotope": "137Ba", "quadrupole_coupling_size_MHz": 18.9, "highest_NQR_line_MHz": 10.3}, "Zn": {"Vzz_1e21_V_per_m2": -1.66, "asymmetry": 0.37, "isotope": "67Zn", "quadrupole_coupling_size_MHz": 4.89, "highest_NQR_line_MHz": 1.43}, "Cl1": {"Vzz_1e21_V_per_m2": 9.32, "asymmetry": 0.63, "Vzz_axis": "towards a neighbouring Zn", "isotope": "35Cl", "quadrupole_coupling_size_MHz": 18.4, "highest_NQR_line_MHz": 9.8}, "Cl2": {"Vzz_1e21_V_per_m2": 10.5, "asymmetry": 0.43, "Vzz_axis": "towards a neighbouring Zn", "isotope": "35Cl", "quadrupole_coupling_size_MHz": 20.8, "highest_NQR_line_MHz": 10.7}}}, "ground_state": {"method": "r²SCAN+rVV10", "program": "dft", "energy_above_hull_meV_per_atom": 0, "magnetic_order": "none"}, "notes_on_the_results": {"notes": ["By Löwdin's projections, Cl1's p orbital along the axis of Vzz holds 1.80 electrons, and the two across it 1.89 each on average; Cl2's p orbital along the axis of Vzz holds 1.78 electrons, and the two across it 1.91 each on average. These counts move charge from anions to cations, so they compare only between sites with like neighbours, and to about 0.03 electron. In our tests an imbalance of under 0.2 electron followed the gradient poorly."]}, "run_times": {"this_property": ["r²SCAN+rVV10 single point with electric field gradients (24 atoms, 60 k-points): 17 s on 16 vCPUs (AMD EPYC).", "r²SCAN+rVV10 single point (24 atoms, 60 k-points): 21 s on 16 vCPUs (AMD EPYC).", "Together these used 10 vCPU-minutes."]}}